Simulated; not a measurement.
{"material": "amorphous Hf₅₄Sr₄₆ oxide", "nominal_atomic_percent": {"Hf": 21.26, "O": 60.63, "Sr": 18.11}, "how_its_cells_were_made": "The learned potential PET-MAD-S 1.6 cooled 6 melts of about 99 atoms (starting temperature 4300 to 4500 K) at 94 to 99 K/ps, with its pressure corrected to DFT's, to 45% of their starting temperature, and then to 300 K in a few ps. VASP, in r²SCAN+rVV10 without spin, then relaxed each glass's atoms and volume at 0 K. Springs kept the hot anions from pairing. So fast a quench leaves more disorder than a real glass has, and the composition may really crystallise or unmix.", "cell": "Number 2 of 6. One cell's values scatter about the glass's.", "atoms_in_the_cell": {"Hf": 21, "O": 60, "Sr": 18}, "structure": {"method": "A learned potential's quench, last relaxed in r²SCAN+rVV10 by our DFT code.", "cubic_cell_side_angstrom": 11.503, "positions_angstrom": {"Hf": [[0.68, 7.82, 1.89], [6.19, 7.42, 1.89], [2.25, 1.09, 6.96], [7.6, 9.7, 8.17], [2.08, 9.49, 7.15], [6.31, 3.94, 6.21], [1.31, 8.34, 10.06], [6.07, 4.43, 10.14], [0.41, 4.54, 1.6], [1.67, 10.71, 0.91], [11.36, 5.28, 9.82], [8.99, 2.47, 8.34], [7.16, 7.6, 4.94], [1.03, 6.49, 7.12], [9.9, 0.42, 2.71], [8.89, 5.81, 0.89], [3.16, 4.05, 7.2], [6.47, 8.1, 10.36], [10.86, 11.46, 8.16], [4.86, 1.88, 4.53], [3.72, 1.83, 0.94]], "O": [[4.9, 5.97, 2.11], [6.43, 5.99, 5.85], [5.8, 0.21, 4.02], [8.23, 3.65, 6.79], [10.74, 6.4, 1.46], [2.13, 3.34, 1.09], [0.83, 8.23, 6.24], [0.15, 9.07, 0.28], [2.96, 0.32, 2.13], [7.38, 2.93, 9.49], [3.26, 0.72, 5.13], [1.96, 2.93, 6.0], [7.73, 6.34, 2.83], [10.48, 1.54, 4.14], [1.77, 6.11, 2.06], [6.75, 8.89, 6.38], [6.06, 8.59, 3.47], [4.36, 3.87, 5.46], [4.65, 3.49, 11.06], [5.5, 9.08, 8.87], [8.92, 10.58, 3.69], [8.42, 1.18, 1.72], [7.77, 7.57, 8.86], [11.28, 7.06, 8.71], [2.51, 0.66, 11.16], [4.32, 2.71, 2.75], [7.76, 7.49, 0.45], [9.68, 1.2, 6.95], [2.82, 5.9, 6.34], [9.72, 4.17, 1.81], [7.01, 0.01, 7.83], [5.23, 4.35, 8.07], [7.38, 4.56, 0.18], [9.93, 1.09, 9.59], [9.54, 9.91, 7.73], [7.69, 9.81, 10.23], [11.39, 3.84, 11.21], [5.29, 0.83, 0.27], [6.71, 3.04, 4.43], [0.56, 9.94, 9.01], [11.14, 5.53, 6.18], [2.63, 9.29, 11.12], [9.6, 5.95, 10.52], [3.23, 2.34, 8.29], [2.03, 9.29, 2.3], [0.84, 11.03, 6.47], [0.12, 0.23, 1.69], [3.58, 9.06, 5.95], [5.5, 8.83, 0.57], [1.21, 6.47, 10.9], [8.99, 7.43, 5.43], [3.3, 11.11, 7.92], [5.69, 1.89, 6.46], [1.58, 4.79, 8.5], [10.26, 3.94, 8.61], [0.63, 1.53, 8.03], [2.47, 7.92, 8.43], [11.23, 8.04, 3.51], [0.6, 4.04, 3.49], [5.39, 6.31, 10.26]], "Sr": [[7.98, 0.99, 5.27], [2.98, 5.13, 3.9], [3.78, 10.0, 3.67], [1.44, 1.74, 3.48], [9.69, 8.5, 10.33], [11.09, 3.13, 5.99], [4.3, 10.58, 10.31], [3.36, 5.62, 0.23], [4.75, 7.25, 7.45], [9.06, 6.05, 7.52], [6.72, 10.99, 1.78], [6.44, 3.99, 2.33], [1.44, 2.44, 10.03], [10.46, 9.4, 5.29], [9.14, 2.6, 0.01], [10.17, 5.94, 3.97], [5.2, 10.77, 6.39], [5.46, 1.59, 8.86]]}}, "density": {"method": "The volume that VASP's r²SCAN+rVV10 gave after the learned potential's quench.", "known_error": "It was 4% from the measured density (root mean square) in 45 oxide glasses and dense films.", "g_per_cm3": 6.86}, "thermal_conductivity": {"method": "Calculated by the harmonic theory of Allen and Feldman, in r²SCAN+rVV10 without spin, by our plane-wave PAW DFT code. That relaxed the cell's atoms again at its volume, to 0.003 eV/Å, and found its force constants by perturbation theory, at 500 eV and Γ. They were interpolated to 4×4×4 wavevectors, with the long-ranged forces of the Born charges. A mode's diffusivity sums its couplings to the others by the heat flux, and we gave that sum's delta function a Gaussian's standard deviation of 0.9 meV, which is four spacings of the lower half of the modes. The modes have Bose–Einstein statistics, and the structure is frozen at every temperature. Anharmonicity, the long free paths of sound waves, any electrons' heat and a film's interfaces are left out.", "known_error": "It usually reads low, and it failed its check on films. For about 55 bulk oxide glasses at room temperature, it gave a median 0.8 of the measured value, and 0.65 to 1.1 for eight in ten. About a quarter of those were measured as diffusivities, which we multiplied by our own heat capacities. For 19 oxide and nitride films the median was 0.8 too, but that range was 0.5 to 1.6, and it predicted the changes between one laboratory's films no better than assuming none. In–Zn and In–Ga–Zn oxides read 0.45 to 0.75, and no oxide of Hf or Zr could be checked. Other temperatures are nearly unchecked, and the cold values can be much lower still, as Si₃N₄'s was at 100 K.", "at_300_k_w_per_m_k": 0.667, "along_x_y_and_z_at_300_k_w_per_m_k": [0.673, 0.71, 0.619], "by_temperature_w_per_m_k": {"100 K": 0.38, "150 K": 0.494, "200 K": 0.573, "250 K": 0.629, "300 K": 0.667, "400 K": 0.714, "500 K": 0.739, "600 K": 0.754}}, "dielectric_response": {"method": "Perturbation theory in r²SCAN+rVV10 by our DFT code, on a shifted 2×2×2 mesh, with the ions' part from the harmonic modes at Γ. One soft mode can dominate that part in a cell.", "known_error": "These weren't themselves checked against measurements. In 356 oxide cells both constants were a median 2% above those of a method in VASP, whose static constant erred by about 25% against measured oxides. That one was 1.6 to 1.8 times too high for five of nine films with much La or Zr, and only 0.4 to 0.6 of the four highest measured constants, those of Nb₂O₅, SrTa₂O₆, LaLuO₃ and a bismuth borate.", "electronic_dielectric_constant": 3.61, "static_dielectric_constant": 17.4, "mean_born_charges_e": {"Hf": 4.49, "O": -2.33, "Sr": 2.52}}, "run_times": ["r²SCAN+rVV10 relaxation, perturbation theory with a field and Allen–Feldman sums in our DFT code (99 atoms): 1,019 s on 16 vCPUs (AMD EPYC)."]}